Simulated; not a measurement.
{"material": "amorphous SiO₂/largely crystalline HfO₂ with an oxide layer of 75% Po and 25% In", "family": "dipole layers between amorphous silica and largely crystalline hafnia", "design": {"dopant": "Po", "codopant": "In", "share": 25}, "added_cations_1e14_per_cm2": {"In": 1.81, "Po": 5.44}, "method": "Learned potentials made this structure. NEP89 quenched the two films, and PET-MAD relaxed them, and then, with every mass set to 25 u, melted the middle of the stack at 5000 K, held it at 3200 K for 4.5 ps, cooled it to 1400 K in 9 ps and then to 100 K, and relaxed it. r²SCAN at 500 eV (PAW, Γ point, dipole correction) then relaxed it for up to 12 steps, towards 0.12 eV/Å. Atoms tagged 0 stayed where the potentials put them, and those tagged 2 moved as one body. The undoped stacks' and crystalline oxides' values were calculated beforehand in the DFT code, with the same PAW files. A threshold shift is the vacuum step of a blank, which is the same stack with a layer of HfO₂, less this stack's.", "check_against_measurements": "This method missed its check: for six elements, differences between mean shifts were 0.32 V off, where 0.25 was allowed and predicting no change gives 0.44. That supports a large change's direction, and not its size. The other quantities are unchecked. No measured shift was compared for In. No measured shift was compared for Po.", "limits": "There is no silicon channel, gate metal or fixed charge, and the layer was put at the interface by hand. The potentials have no explicit long-range electrostatics. PET-MAD's energies favour large dipoles more than r²SCAN's do, so it probably exaggerates differences between layers. The slab's free faces can set its gap. The melt's height is fixed by an assumed volume for each oxide, which the added thickness mostly repeats.", "note": "This is one small glass. Its step scatters from glass to glass by 0.6 to 1.2 V, depending on the layer, so only the mean of many is a prediction. A state's shares are as the DFT code divides it among the atoms, and another division would give other shares.", "zero_of_the_shifts": "The blank only adds HfO₂ to HfO₂, which should shift nothing, yet its vacuum step lies 0.26 ± 0.05 V from that of the stack with no layer, for an unknown cause. So the zero of these shifts is unsure by about that much, and those from the blank were mostly more negative than the measured ones.", "threshold_shift_of_all_cells_V": {"mean": -0.716, "standard_error": 0.068, "cells": 125, "mean_from_the_stack_with_no_layer": -0.455}, "r2SCAN": {"vacuum_step_hafnia_less_silica_eV": -0.929, "slab_gap_eV": 2.737, "highest_filled_state_shares": {"O": 0.95, "Si": 0.0, "Hf": 0.03, "Po": 0.02, "In": 0.0}, "lowest_empty_state_shares": {"O": 0.48, "Si": 0.0, "Hf": 0.01, "Po": 0.47, "In": 0.04}, "threshold_shift_V": -0.664, "largest_force_left_eV_per_angstrom": 0.258, "dopants": {"In": {"effective_coordination_number": 4.75, "oxygen_bond_angstrom": 2.151, "share_of_its_oxygens_on_Si": 0.18, "share_of_its_oxygens_on_Hf": 0.27}, "Po": {"effective_coordination_number": 3.62, "oxygen_bond_angstrom": 2.085, "share_of_its_oxygens_on_Si": 0.17, "share_of_its_oxygens_on_Hf": 0.39}}, "Si_O_Si_bridges": 44, "oxygens_on_one_Si": 8, "O_O_bonds": 0}, "structure_from_the_learned_potentials": {"cell_angstrom": [10.5, 10.5, 29.0], "elements": "O O O Si O O Si O O Si Si Si O O Si Si O Si O Si O Si Si Si O O Si O Si O O O Si Si O O Si O O Si O O Si O O O O O O O O O O Si O Si Si O O Si O O O O O O O O Si O O O O O O O Hf Hf Hf Hf Hf Hf O Hf O Hf O O O O Hf O Hf O O O Hf O O Hf O O O O O O Hf Hf O O O O Hf Hf O O O O O O O O O O Hf O O O O O Hf Hf Hf Hf O Hf O Hf O O O O O Hf O O Po O Po O O O O O Po Po O O O O In O O O Po Po In", "tags": "10010000100000111011110111110010001010000100001011110011000110000111010121122221211111121222112222112211111121212121211121222121221122221212122111111111111111111111111", "positions_angstrom": [[0.683, 4.719, 13.881], [1.394, 6.51, 7.32], [8.62, 4.161, 5.062], [0.41, 6.669, 10.989], [8.257, 10.079, 8.602], [5.277, 7.773, 5.534], [3.845, 8.242, 6.102], [9.301, 0.424, 6.5], [5.473, 8.198, 10.04], [4.896, 7.31, 8.813], [1.675, 0.043, 8.688], [8.517, 4.153, 8.19], [9.757, 8.275, 7.234], [2.667, 0.768, 7.651], [8.419, 10.244, 10.261], [6.909, 2.509, 10.975], [5.702, 2.542, 12.077], [6.628, 7.547, 6.388], [4.107, 6.105, 9.553], [3.418, 0.925, 10.967], [4.2, 1.791, 9.836], [6.612, 7.895, 11.178], [4.367, 3.67, 6.105], [4.294, 8.72, 12.453], [9.813, 10.399, 11.01], [9.685, 5.71, 11.519], [8.236, 5.229, 11.031], [3.61, 7.354, 11.867], [2.022, 5.938, 5.937], [6.277, 7.185, 7.955], [7.879, 8.818, 10.871], [3.202, 4.806, 5.97], [3.911, 0.792, 6.64], [8.727, 9.536, 7.152], [6.43, 2.872, 9.462], [3.847, 7.892, 7.706], [1.378, 1.174, 16.453], [3.892, 2.138, 5.682], [4.679, 3.568, 7.694], [0.535, 7.675, 8.04], [0.061, 2.708, 6.231], [7.902, 3.694, 11.531], [7.195, 4.681, 5.733], [7.486, 8.92, 6.32], [1.434, 8.998, 8.284], [0.747, 5.16, 5.22], [0.662, 7.871, 11.99], [3.81, 9.864, 5.859], [0.028, 7.13, 9.47], [7.48, 0.995, 10.854], [5.895, 8.413, 12.535], [3.15, 2.084, 12.129], [7.202, 4.192, 7.27], [10.064, 4.243, 5.882], [7.073, 6.337, 11.332], [3.371, 5.977, 11.016], [5.148, 2.332, 8.623], [7.341, 6.294, 5.671], [0.371, 0.977, 8.487], [4.274, 3.266, 12.493], [2.143, 0.275, 10.218], [2.702, 7.331, 5.348], [9.688, 4.899, 7.333], [8.979, 2.593, 8.307], [5.714, 4.137, 5.255], [1.78, 5.773, 10.865], [3.997, 4.621, 11.652], [8.282, 5.072, 9.441], [9.943, 1.676, 7.355], [0.612, 0.44, 13.737], [5.21, 1.019, 7.636], [4.129, 10.134, 11.642], [9.952, 0.787, 23.938], [8.113, 1.484, 18.232], [10.044, 1.799, 19.8], [1.203, 3.18, 21.922], [2.955, 4.598, 22.403], [1.203, 1.935, 23.51], [8.208, 7.18, 23.513], [9.98, 5.577, 18.54], [6.455, 4.599, 22.402], [8.232, 2.926, 19.734], [6.478, 1.791, 20.098], [8.186, 8.148, 19.786], [8.033, 6.032, 14.632], [3.027, 0.319, 18.614], [3.743, 9.001, 13.95], [8.214, 8.429, 21.93], [4.309, 3.655, 14.037], [1.204, 5.708, 22.122], [9.955, 9.844, 22.416], [1.206, 8.43, 21.93], [1.254, 2.956, 19.786], [2.915, 7.06, 20.028], [9.958, 8.476, 23.892], [2.954, 8.478, 23.886], [8.204, 1.933, 23.508], [2.952, 3.23, 23.878], [1.194, 9.729, 18.526], [6.414, 5.589, 18.532], [9.953, 3.229, 23.883], [4.703, 0.46, 22.119], [9.845, 9.551, 20.267], [1.217, 6.862, 18.127], [6.455, 7.048, 20.057], [8.137, 6.741, 18.165], [4.694, 8.127, 19.813], [2.904, 5.607, 18.543], [4.706, 5.712, 22.115], [4.748, 1.506, 18.286], [6.452, 3.229, 23.874], [2.96, 4.336, 20.269], [2.952, 9.846, 22.412], [6.45, 0.366, 18.611], [2.959, 6.035, 23.931], [4.621, 4.205, 18.376], [8.206, 0.456, 22.124], [8.264, 4.22, 18.134], [6.145, 4.982, 16.465], [1.186, 4.379, 18.41], [2.954, 0.79, 23.934], [9.891, 4.316, 20.243], [1.202, 0.458, 22.125], [4.701, 3.186, 21.919], [6.454, 9.847, 22.411], [6.501, 4.331, 20.185], [6.456, 6.036, 23.93], [10.239, 7.739, 14.632], [8.21, 3.18, 21.922], [8.206, 5.709, 22.119], [9.8, 0.236, 18.48], [4.701, 2.863, 19.865], [4.702, 1.936, 23.504], [4.707, 7.182, 23.509], [9.955, 6.034, 23.935], [9.956, 4.595, 22.407], [4.732, 9.489, 18.25], [1.206, 7.181, 23.514], [6.017, 0.065, 15.926], [6.457, 8.478, 23.883], [3.054, 9.557, 20.276], [4.705, 8.434, 21.927], [6.452, 0.789, 23.932], [1.188, 8.197, 19.79], [6.45, 9.599, 20.236], [3.132, 5.187, 16.417], [7.28, 1.048, 14.481], [6.824, 2.572, 15.755], [4.551, 3.708, 16.153], [9.018, 2.511, 14.495], [1.607, 1.815, 17.988], [8.385, 9.616, 14.276], [10.401, 0.531, 16.572], [4.699, 6.74, 18.27], [4.602, 9.008, 15.85], [0.982, 6.123, 15.214], [2.945, 1.77, 20.099], [1.455, 2.423, 15.39], [6.104, 7.769, 15.439], [8.153, 9.479, 18.23], [8.13, 4.265, 15.785], [2.716, 0.229, 16.477], [9.947, 7.049, 19.969], [9.989, 5.366, 16.42], [8.254, 7.791, 15.556], [0.427, 2.444, 13.623], [10.14, 9.382, 12.848]]}, "structure_after_r2SCAN": {"cell_angstrom": [10.5, 10.5, 29.0], "elements": "O O O Si O O Si O O Si Si Si O O Si Si O Si O Si O Si Si Si O O Si O Si O O O Si Si O O Si O O Si O O Si O O O O O O O O O O Si O Si Si O O Si O O O O O O O O Si O O O O O O O Hf Hf Hf Hf Hf Hf O Hf O Hf O O O O Hf O Hf O O O Hf O O Hf O O O O O O Hf Hf O O O O Hf Hf O O O O O O O O O O Hf O O O O O Hf Hf Hf Hf O Hf O Hf O O O O O Hf O O Po O Po O O O O O Po Po O O O O In O O O Po Po In", "tags": "10010000100000111011110111110010001010000100001011110011000110000111010121122221211111121222112222112211111121212121211121222121221122221212122111111111111111111111111", "positions_angstrom": [[0.141, 4.017, 13.553], [1.394, 6.51, 7.32], [8.62, 4.161, 5.062], [0.426, 6.563, 10.928], [8.257, 10.079, 8.602], [5.277, 7.773, 5.534], [3.845, 8.242, 6.102], [9.301, 0.424, 6.5], [5.483, 8.156, 10.053], [4.896, 7.31, 8.813], [1.675, 0.043, 8.688], [8.517, 4.153, 8.19], [9.757, 8.275, 7.234], [2.667, 0.768, 7.651], [8.432, 10.198, 10.285], [6.9, 2.443, 10.977], [5.671, 2.462, 12.053], [6.628, 7.547, 6.388], [4.127, 6.059, 9.474], [3.423, 0.86, 10.897], [4.164, 1.795, 9.804], [6.641, 7.825, 11.16], [4.367, 3.67, 6.105], [4.284, 8.648, 12.303], [9.745, 10.359, 11.202], [9.687, 5.646, 11.48], [8.227, 5.154, 11.041], [3.641, 7.228, 11.791], [2.022, 5.938, 5.937], [6.277, 7.185, 7.955], [7.917, 8.722, 10.83], [3.202, 4.806, 5.97], [3.911, 0.792, 6.64], [8.727, 9.536, 7.152], [6.435, 2.826, 9.467], [3.847, 7.892, 7.706], [0.949, 0.505, 16.053], [3.892, 2.138, 5.682], [4.679, 3.568, 7.694], [0.535, 7.675, 8.04], [0.061, 2.708, 6.231], [7.902, 3.619, 11.519], [7.195, 4.681, 5.733], [7.486, 8.92, 6.32], [1.434, 8.998, 8.284], [0.747, 5.16, 5.22], [0.715, 7.717, 11.974], [3.81, 9.864, 5.859], [0.018, 7.102, 9.451], [7.433, 0.913, 10.862], [5.898, 8.386, 12.49], [3.122, 1.949, 12.092], [7.202, 4.192, 7.27], [10.064, 4.243, 5.882], [7.078, 6.276, 11.369], [3.376, 5.872, 10.91], [5.148, 2.332, 8.623], [7.341, 6.294, 5.671], [0.371, 0.977, 8.487], [4.215, 3.167, 12.375], [2.097, 0.251, 10.222], [2.702, 7.331, 5.348], [9.688, 4.899, 7.333], [8.979, 2.593, 8.307], [5.714, 4.137, 5.255], [1.784, 5.666, 10.762], [3.992, 4.487, 11.474], [8.247, 5.051, 9.448], [9.943, 1.676, 7.355], [0.601, -0.151, 13.841], [5.21, 1.019, 7.636], [4.177, 10.04, 11.445], [9.514, 0.079, 23.599], [7.7, 0.822, 17.89], [9.607, 1.104, 19.494], [0.765, 2.473, 21.584], [2.517, 3.89, 22.065], [0.764, 1.227, 23.171], [7.77, 6.472, 23.174], [9.568, 4.863, 18.232], [6.017, 3.891, 22.064], [7.795, 2.222, 19.42], [6.044, 1.097, 19.735], [7.755, 7.503, 19.444], [7.63, 5.342, 14.438], [2.565, -0.351, 18.286], [3.716, 9.043, 13.746], [7.776, 7.721, 21.592], [4.115, 3.65, 13.882], [0.766, 5.0, 21.784], [9.517, 9.136, 22.077], [0.768, 7.722, 21.591], [0.816, 2.25, 19.461], [2.478, 6.376, 19.714], [9.52, 7.768, 23.554], [2.516, 7.77, 23.547], [7.766, 1.225, 23.169], [2.514, 2.522, 23.54], [0.762, 9.01, 18.171], [5.967, 4.898, 18.228], [9.515, 2.521, 23.545], [4.265, -0.248, 21.781], [9.42, 8.858, 19.917], [0.767, 6.162, 17.82], [6.06, 6.356, 19.696], [7.685, 6.107, 17.681], [4.262, 7.449, 19.491], [2.461, 4.926, 18.258], [4.268, 5.004, 21.776], [4.297, 0.834, 17.944], [6.014, 2.521, 23.535], [2.525, 3.632, 19.934], [2.514, 9.138, 22.074], [6.029, -0.301, 18.213], [2.521, 5.327, 23.593], [4.197, 3.533, 18.069], [7.768, -0.252, 21.785], [7.827, 3.562, 17.833], [5.724, 4.297, 16.184], [0.756, 3.68, 18.088], [2.516, 0.082, 23.596], [9.455, 3.615, 19.907], [0.764, -0.25, 21.786], [4.263, 2.478, 21.581], [6.015, 9.139, 22.073], [6.062, 3.63, 19.857], [6.018, 5.328, 23.592], [9.821, 7.052, 14.414], [7.772, 2.472, 21.583], [7.768, 5.001, 21.781], [9.398, -0.418, 18.132], [4.266, 2.158, 19.54], [4.264, 1.228, 23.165], [4.269, 6.474, 23.171], [9.516, 5.326, 23.597], [9.517, 3.888, 22.069], [4.279, 8.801, 17.908], [0.768, 6.473, 23.176], [5.691, -0.625, 15.838], [6.019, 7.77, 23.545], [2.615, 8.862, 19.927], [4.267, 7.726, 21.589], [6.013, 0.081, 23.594], [0.738, 7.507, 19.461], [6.017, 8.904, 19.86], [2.685, 4.539, 16.153], [6.936, 0.351, 14.168], [6.509, 1.866, 15.439], [4.105, 3.109, 15.866], [8.654, 1.722, 14.013], [1.13, 1.098, 17.663], [8.163, 9.178, 14.204], [9.965, -0.122, 16.234], [4.264, 6.067, 17.955], [4.237, 8.424, 15.646], [0.509, 5.392, 14.896], [2.501, 1.072, 19.775], [1.019, 1.921, 15.169], [5.728, 7.15, 15.199], [7.759, 8.806, 17.866], [7.712, 3.564, 15.534], [2.315, -0.412, 16.151], [9.466, 6.352, 19.614], [9.584, 4.626, 16.117], [7.8, 7.043, 15.451], [0.126, 1.749, 13.326], [9.94, 8.915, 12.963]]}, "run_times": ["melt and quench of 2 cells with the learned potential PET-MAD, 64 runs (167 atoms): 2,156 to 4,934 s each on 4 vCPUs (AMD EPYC, Intel Xeon).", "r²SCAN relaxation, 125 runs (167 atoms): 555 to 2,486 s each on 16 vCPUs (AMD EPYC, Intel Xeon).", "HSE06 single point, 4 runs (167 atoms): 668 to 1,699 s each on 16 vCPUs (AMD EPYC, Intel Xeon)."]}